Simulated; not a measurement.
{"formula": "SrTe2", "space_group": "Pnma", "property": "relaxed structure and formation energy", "method": {"name": "r²SCAN+rVV10", "program": "dft"}, "notes": ["A learned potential took the relaxation's first steps, and DFT finished it. No distortion of lower symmetry was looked for, except any that an order of spins or orbitals brings, so the crystal may be unstable against one.", "The values with spin–orbit coupling rest on a further run, with no atom moved. All the others leave it out.", "The hull is built from a list of measured and predicted phases of these elements, in the same method. Most of those were relaxed by a learned potential and then loosely by DFT, which in a few left the potential's cell as it was.", "A label such as Te1 counts that element's sites, in the structure's order.", "The formation energy is relative to fcc Sr (ferromagnetic in r²SCAN+rVV10, unlike the real metal; the moments lower that metal by about 8 meV per Sr atom) and trigonal Te.", "Without spin–orbit coupling, a narrow gap in r²SCAN+rVV10 of a compound of Sb, Te, Hg or Tl can be too wide as well as too narrow.", "With spin–orbit coupling a gap in r²SCAN+rVV10 is usually too narrow, so it needn't be nearer the real one than the gap without."], "values": {"formation_energy_eV_per_atom": -1.327, "energy_above_hull_meV_per_atom": 33, "cohesive_energy_eV_per_atom": 3.64, "band_gap_eV": 0.77, "gap_is_direct": false, "least_direct_gap_eV": 0.85, "density_g_per_cm3": 5.76, "volume_Å3_per_atom": 32.96, "magnetic_order": "none", "formation_energy_with_spin_orbit_eV_per_atom": -1.322, "band_gap_with_spin_orbit_eV": 0.6, "least_direct_gap_with_spin_orbit_eV": 0.64, "dimensions_of_bonding": 3, "is_polar": false, "nearest_neighbours_Å": {"Te–Te": 2.99, "Sr–Te": 3.35}, "neighbours": {"Sr": "9 Te at 3.35 to 3.54 Å", "Te1": "4 Te (2 at 2.99 and 2 at 3.36 Å, the nearest two 95° apart) and 4 Sr (1 at 3.46, 2 at 3.49 and 1 at 3.54 Å)", "Te2": "5 Sr (2 at 3.35, 2 at 3.41 and 1 at 3.50 Å) and 2 Te at 3.36 Å"}, "lowest_mixture_of_other_formulas": [{"formula": "SrTe", "space_group": "Fm-3m", "share_of_atoms": 0.667, "formation_energy_eV_per_atom": -2.04, "structure_is_from": "the Materials Project"}, {"formula": "Te", "share_of_atoms": 0.333}], "energy_above_that_mixture_meV_per_atom": 33}, "structure": {"cell": {"a": 8.038, "b": 4.42, "c": 11.132}, "sites": [["Sr", "4c", 0.1926, 0.25, 0.1495], ["Te", "4c", 0.1084, 0.25, 0.4541], ["Te", "4c", 0.12, 0.25, 0.8396]], "relaxed_in": "r²SCAN+rVV10", "before_relaxation": {"source": "a calculated one from the Alexandria database", "space_group": "Pnma", "cell": {"a": 8.1, "b": 4.454, "c": 11.259}, "sites": [["Sr", "4c", 0.1912, 0.25, 0.1491], ["Te", "4c", 0.1085, 0.25, 0.4539], ["Te", "4c", 0.1228, 0.25, 0.8394]]}}, "notes_on_the_results": {"notes": ["Through its 9 Te, Sr shares faces with 4 Sr, edges with 8 Sr, and corners with 4 Sr.", "Another structure of this formula, one built by analogy with a form of BaTe₂, in space group I4/mcm, lies 20 meV per atom below the crystal. That structure has a formation energy of −1.347 eV per atom and 34.3 Å³ per atom, and is listed with 6 atoms in its primitive cell. On its own mesh of k-points, that structure's gap is 0.5 eV in r²SCAN+rVV10 (a full calculation, which looks between those k-points, may find it up to 1 eV narrower, or closed).", "No moments survive from a start with parallel spins.", "The band gap is indirect, from a point near k = (0.01, 0.14, 0) to a point near k = (0.33, 0, 0). The least direct gap lies at a point near k = (0.32, 0, 0). Here k is in the reciprocal axes of the conventional cell."], "on_the_method": {"known_error": "On compounds with a large volume per atom in our tests, it missed measured formation enthalpies by 0.06 eV per atom and volumes by 1.7% on average. Its competing phases and elements may have used any of our builds. Put on one zero, their energies agreed within 0.13 meV per atom in nine of ten, but about one magnetic run in fifty ended in another state."}}, "run_times": {"relaxation_and_ground_state": ["The learned potential PET-MAD, first guess at the structure, which DFT may not use (12 atoms): 9 s on 4 vCPUs (Intel Xeon).", "r²SCAN+rVV10 single point, 3 runs (12 atoms): from 12 s (36 k-points) to 22 s (120 k-points) on 4 vCPUs (AMD EPYC), summing to 56 s.", "r²SCAN+rVV10 relaxation (12 atoms, 48 k-points, 9 steps): 13 s on 16 vCPUs (AMD EPYC).", "r²SCAN+rVV10 single point with band energies, 2 runs (12 atoms, 60 k-points): 12 s (bands at 38 k-points) and 21 s (bands at 98 k-points) on 16 vCPUs (AMD EPYC).", "r²SCAN+rVV10 single point with band energies, 2 runs (12 atoms, 60 k-points): 21 s (bands at 15 k-points) and 24 s (bands at 17 k-points) on 4 vCPUs (AMD EPYC).", "r²SCAN+rVV10+SOC single point with band energies, 2 runs (12 atoms, 36 k-points): 18 s (with a search for the band edges over many further k-points) and 19 s (bands at 15 k-points) on 16 vCPUs (AMD EPYC).", "Together these used 29 vCPU-minutes."]}}